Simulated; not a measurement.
{"formula": "KYO2", "space_group": "P6_3/mmc", "property": "band gap", "method": {"name": "HSE06, without phonons or spin–orbit coupling, but for the values that name the coupling", "program": "dft", "known_error": "In our tests on crystals other than halides to which it gave 4 to 6 eV, HSE06 missed 14 measured band gaps by 0.4 eV on average, nearly always too narrow, and 28 edges of absorption by as much, either way."}, "structure": {"cell": {"a": 3.451, "c": 12.423}, "sites": [["K", "2c", "1/3", "2/3", 0.25], ["Y", "2a", 0, 0, 0], ["O", "4f", "1/3", "2/3", 0.5931]], "relaxed_in": "r²SCAN", "starting_structure": "a calculated one from the Alexandria database"}, "values": {"band_gap_eV": 5.75, "gap_type": "direct", "valence_top_at": "Γ", "conduction_bottom_at": "Γ", "least_direct_gap_eV": 5.75, "band_gap_with_spin_orbit_eV": 5.73}, "ground_state": {"method": "r²SCAN", "program": "dft", "energy_above_hull_meV_per_atom": 0, "band_gap_eV": 4.69, "magnetic_order": "none"}, "notes_on_the_results": {"notes": ["The conduction bands are as low at M, to within 0.01 eV.", "The gap with spin–orbit coupling is HSE06's, less the 0.02 eV that the coupling takes from the gap in r²SCAN on this structure."]}, "run_times": {"this_property": ["HSE06 single point with band energies (8 atoms, 72 k-points, bands at 1 k-point): 4 s on 16 vCPUs (Intel Xeon).", "r²SCAN+SOC single point with band energies (8 atoms, 98 k-points, with a search for the band edges over many further k-points): 6 s on 16 vCPUs (Intel Xeon).", "Together these used 2.7 vCPU-minutes.", "Of these, the runs added for a study of the band edges with spin–orbit coupling (methods run: r²SCAN+SOC) used 96 vCPU-seconds.", "A calculation may also rest on runs that weren't added for it."]}}